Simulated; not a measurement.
{"material": "amorphous In₆₅Ga₂₃Ge₁₂ oxide", "family": "amorphous oxide semiconductors", "design": {"base": "In", "second": "Ge", "second_percent": 12, "third": "Ga", "third_percent": 23, "fourth": null, "fourth_percent": 0}, "nominal_atomic_percent": {"Ga": 8.98, "Ge": 4.69, "In": 25.39, "O": 60.94}, "method": "One cell of this glass, which learned potentials quenched from the melt and DFT then relaxed. One cell's values scatter about the glass's. Springs kept the hot anions from pairing. So fast a quench leaves more disorder than a real glass has, and the composition may really crystallise or unmix. VASP then calculated the cells in r²SCAN+rVV10 at one k-point, without spin. A cell counts as relaxed if no force is over 0.15 eV/Å. A learned potential proposes how the ions follow a strain or a field, and directions in which it slides are pinned. That can leave one cell's modulus a fifth too high. The moduli are Voigt's averages, an upper bound. Neighbours are counted within 1.32 times the cation's usual distance to its three nearest anions, and their means are over the cations. The mean bond length averages each kind of bond's median. The formation energy is from the elements' crystals and molecules, whose runs had their own cutoff and k-meshes, with no correction. The electrons' responses are plain r²SCAN's. The spectrum is of independent electrons on a finer mesh, with the empty bands raised by HSE06's shift. Tauc's line is fitted where α is 30,000 to 200,000 per cm, and no gap is given where it ends well below the cells' lowest transitions. The index is at 633 nm, from ε∞ in a finite field, with that spectrum's dispersion.", "check_against_measurements": {"summary": "Against measurements on dense films and bulk glasses of oxides and oxynitrides, this method's mean error, and its root-mean-square error in a change, were: density 1% low and 5% (45 cases); Young's modulus 18% low and 21% (29 cases); index 1% high and 3% (34 cases); dielectric constant κ 3% low and 37% (76 cases); Tauc gap 13% low and 23% (31 cases, and 1 with no value). Over amorphous materials of all sorts, they were 1% high and 2% for 50 bond lengths, and 1% high and 13% for 53 coordination numbers. No formation energy or thermal conductivity was compared.", "properties": {"density": {"bar": "met", "least_change_taken_as_resolved": "12%"}, "Young's modulus": {"bar": "missed, with an error in a change of 21% (23% among films), against a bar of 11% and 64% for predicting no change", "least_change_taken_as_resolved": "26%"}, "refractive index": {"bar": "missed, with an error in a change of 4.1% among films, against a bar of 3.5% and 19% for predicting no change", "least_change_taken_as_resolved": "7%"}, "dielectric constant κ": {"bar": "missed, with an error in a change of 37% (45% among films), against a bar of 15% and 90% for predicting no change", "least_change_taken_as_resolved": "57%"}, "mean bond length": {"bar": "missed, with an error in a change of 2.7% among films, against a bar of 2% and 22% for predicting no change", "least_change_taken_as_resolved": "4%"}, "mean coordination number": {"bar": "missed, with an error in a change of 13% (15% among films), against a bar of 10% and 69% for predicting no change", "least_change_taken_as_resolved": "17%"}}}, "atoms_in_the_cell": {"Ga": 8, "Ge": 5, "In": 26, "O": 61}, "density_g_per_cm3": 6.182, "youngs_modulus_gpa": 82.996, "mean_coordination": 5.077, "mean_bond_length_angstrom": 2.041, "formation_energy_ev_per_atom": -1.814, "bulk_modulus_gpa": 81.201, "shear_modulus_gpa": 31.21, "failures": [], "structure_from_the_learned_potential": {"cubic_cell_side_angstrom": 10.978, "positions_angstrom": {"Ga": [[1.769, 0.626, 2.833], [4.235, 1.889, 4.736], [5.323, 10.191, 3.331], [4.253, 1.66, 1.462], [9.751, 3.528, 7.216], [2.62, 8.684, 4.061], [8.175, 1.305, 8.209], [5.796, 2.463, 9.494]], "Ge": [[8.607, 9.81, 9.866], [1.05, 1.73, 5.849], [1.124, 5.913, 3.886], [1.889, 2.887, 10.295], [8.159, 7.261, 0.381]], "In": [[10.235, 4.707, 0.669], [10.638, 6.811, 6.907], [1.864, 7.127, 9.947], [2.158, 4.649, 7.198], [7.7, 5.179, 8.982], [4.826, 6.96, 6.544], [5.796, 10.61, 6.87], [3.223, 1.463, 8.004], [5.836, 3.86, 6.716], [2.591, 10.253, 10.668], [4.602, 4.735, 0.44], [5.654, 4.889, 3.582], [1.715, 3.373, 2.651], [4.241, 7.767, 1.266], [9.091, 4.977, 4.323], [5.502, 7.931, 9.369], [0.074, 0.195, 8.621], [6.004, 10.78, 10.875], [10.783, 9.779, 4.892], [7.414, 2.7, 1.97], [0.153, 8.218, 1.524], [8.641, 1.209, 4.975], [8.399, 9.77, 2.564], [7.475, 7.954, 5.014], [2.456, 9.109, 7.309], [9.987, 0.99, 1.13]], "O": [[0.83, 5.616, 5.561], [9.52, 5.279, 7.795], [3.746, 6.457, 10.64], [7.958, 10.294, 0.557], [6.372, 6.472, 8.139], [1.522, 0.458, 7.117], [1.109, 7.638, 3.459], [9.083, 3.266, 5.455], [5.438, 3.195, 1.763], [7.375, 0.922, 6.575], [10.475, 0.71, 5.767], [10.822, 4.967, 2.967], [1.454, 9.343, 9.155], [5.972, 4.189, 9.987], [4.852, 5.966, 2.101], [5.596, 3.134, 4.764], [7.571, 3.446, 7.802], [7.24, 1.364, 9.797], [0.342, 6.468, 0.396], [6.093, 8.678, 6.323], [0.939, 1.964, 4.089], [4.007, 8.937, 2.949], [6.445, 7.5, 0.291], [2.826, 3.416, 8.871], [3.158, 8.026, 5.627], [4.979, 0.191, 4.872], [4.087, 4.987, 6.564], [9.253, 6.849, 5.172], [4.621, 1.422, 10.549], [9.008, 8.091, 10.023], [6.653, 8.918, 3.266], [1.742, 10.303, 4.175], [3.768, 7.718, 8.245], [2.921, 3.329, 0.723], [5.191, 2.123, 7.774], [4.5, 9.313, 10.777], [2.906, 2.239, 5.97], [0.853, 1.784, 1.578], [8.738, 9.78, 4.692], [9.833, 2.042, 8.31], [6.303, 6.072, 5.173], [9.06, 10.484, 8.281], [6.796, 9.68, 9.207], [3.342, 1.984, 3.134], [8.45, 5.571, 10.923], [5.687, 0.441, 1.974], [1.811, 1.157, 9.787], [9.145, 2.893, 0.897], [2.548, 5.083, 3.364], [0.636, 3.215, 6.766], [10.552, 10.093, 2.418], [0.408, 3.71, 10.294], [0.42, 8.702, 6.53], [1.276, 6.265, 8.18], [8.433, 1.07, 2.897], [2.967, 0.192, 1.475], [9.005, 7.733, 1.857], [4.01, 10.518, 7.879], [2.075, 8.461, 0.735], [7.655, 4.527, 2.965], [10.241, 10.652, 10.526]]}}, "structure_relaxed_by_dft": {"cubic_cell_side_angstrom": 10.946, "positions_angstrom": {"Ga": [[1.255, 0.411, 2.686], [4.257, 1.892, 4.727], [5.303, 10.169, 3.359], [4.177, 1.648, 1.496], [9.786, 3.485, 7.251], [2.568, 8.638, 4.068], [8.143, 1.352, 8.166], [5.74, 2.435, 9.522]], "Ge": [[8.561, 9.75, 9.731], [1.088, 1.695, 5.798], [1.049, 5.862, 3.873], [1.831, 2.889, 10.23], [8.159, 7.28, 0.414]], "In": [[10.225, 4.695, 0.705], [10.628, 6.745, 6.982], [1.889, 7.112, 9.939], [2.213, 4.624, 7.137], [7.707, 5.132, 9.027], [4.891, 6.929, 6.5], [5.828, 10.553, 6.915], [3.218, 1.438, 7.992], [5.882, 3.815, 6.736], [2.601, 10.262, 10.691], [4.552, 4.718, 0.438], [5.605, 4.834, 3.584], [1.739, 3.268, 2.646], [4.265, 7.757, 1.309], [8.97, 5.015, 4.377], [5.476, 7.851, 9.387], [0.08, 0.095, 8.474], [5.997, 10.732, 10.86], [10.739, 9.716, 5.159], [7.382, 2.718, 1.942], [0.201, 8.209, 1.523], [8.625, 1.278, 4.937], [8.445, 9.871, 2.523], [7.495, 7.968, 4.93], [2.527, 9.057, 7.33], [9.864, 1.088, 0.764]], "O": [[0.846, 5.61, 5.579], [9.517, 5.227, 7.855], [3.808, 6.479, 10.588], [7.989, 10.304, 0.499], [6.398, 6.421, 8.134], [1.578, 0.371, 7.027], [1.05, 7.598, 3.463], [9.077, 3.291, 5.481], [5.433, 3.186, 1.672], [7.353, 0.939, 6.524], [10.421, 0.75, 5.827], [10.676, 4.973, 2.983], [1.528, 9.282, 9.179], [5.936, 4.181, 9.943], [4.799, 5.935, 2.125], [5.679, 3.1, 4.784], [7.609, 3.383, 7.834], [7.2, 1.328, 9.772], [0.348, 6.462, 0.39], [6.11, 8.658, 6.249], [0.932, 1.851, 4.027], [3.996, 8.906, 2.997], [6.444, 7.55, 0.358], [2.828, 3.401, 8.831], [3.142, 7.966, 5.627], [4.961, 0.181, 4.906], [4.149, 4.958, 6.499], [9.266, 6.878, 5.227], [4.545, 1.361, 10.535], [8.954, 8.033, 9.946], [6.693, 8.963, 3.211], [1.594, 10.197, 4.194], [3.818, 7.651, 8.19], [2.871, 3.325, 0.69], [5.188, 2.103, 7.777], [4.49, 9.301, 10.785], [2.912, 2.249, 5.956], [0.667, 1.889, 1.495], [8.791, 9.77, 4.619], [9.853, 1.99, 8.365], [6.378, 6.073, 5.1], [8.989, 10.42, 8.135], [6.745, 9.63, 9.141], [3.467, 2.202, 3.137], [8.424, 5.578, 0.027], [5.618, 0.426, 1.967], [1.764, 1.149, 9.728], [8.991, 2.944, 0.708], [2.471, 5.04, 3.33], [0.67, 3.174, 6.736], [10.649, 10.242, 2.18], [0.363, 3.749, 10.197], [0.398, 8.674, 6.772], [1.332, 6.198, 8.191], [8.41, 1.12, 2.868], [2.768, 0.265, 1.566], [9.034, 7.829, 1.86], [4.041, 10.475, 7.918], [2.126, 8.436, 0.789], [7.616, 4.511, 2.961], [10.219, 10.546, 10.349]]}}, "run_times": ["melt and quench on the learned potential PET-MAD-S 1.6 (with VASP's single points, to correct its pressure), 6 runs (97 to 100 atoms): 3,570 to 5,127 s each on 16 vCPUs (AMD EPYC).", "r²SCAN+rVV10 relaxation in VASP, 6 runs (97 to 100 atoms): 1,145 to 5,821 s each on 16 vCPUs (AMD EPYC).", "r²SCAN response to a field in VASP, 4 runs (97 to 100 atoms): 2,603 to 3,782 s each on 16 vCPUs (AMD EPYC).", "r²SCAN+rVV10 force constants in VASP, 4 runs (97 to 100 atoms): 1,331 to 2,330 s each on 16 vCPUs (AMD EPYC).", "r²SCAN+rVV10 elastic constants in VASP, 6 runs (97 to 100 atoms): 2,186 to 3,797 s each on 16 vCPUs (AMD EPYC, Intel Xeon).", "HSE06 levels in VASP, 4 runs (97 to 100 atoms): 490 to 570 s each on 16 vCPUs (AMD EPYC, Intel Xeon).", "r²SCAN optical spectrum in VASP, 4 runs (97 to 100 atoms): 2,239 to 2,384 s each on 16 vCPUs (AMD EPYC)."]}